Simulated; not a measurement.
{"formula": "Ir2Ga5", "space_group": "C2/c", "property": "plasma frequency and Fermi velocity", "method": {"name": "r²SCAN", "program": "The DFT code and BoltzTraP2 26.3.1", "known_error": "In our tests on 28 metals, its plasma frequencies missed the measured ones by 13% in the median and were mostly too high, most of all in the magnets Fe and FeSn, at 1.7 and 2.6 times the measured."}, "notes": ["BoltzTraP2 interpolated the bands from 5926 irreducible k-points. The sums over the Fermi surface are at 300 K, without spin–orbit coupling. The plasma frequency is Drude's, unscreened. All electrons are taken to have one mean free path λ, which isn't calculated. Correlations that make electrons heavier are left out."], "structure": {"cell": {"a": 13.123, "b": 4.775, "c": 7.463, "beta": 104.12}, "sites": [["Ir", "8f", 0.1089, 0.1519, 0.071], ["Ga", "4e", 0, 0.8465, 0.25], ["Ga", "8f", 0.0787, 0.3484, 0.4208], ["Ga", "8f", 0.2255, 0.0817, 0.842]], "relaxed_in": "r²SCAN", "starting_structure": "a calculated one from the Alexandria database"}, "values": {"plasma_frequency_eV": 2.97, "rms_fermi_velocity_1e5_m_per_s": 5.98, "resistivity_times_mean_free_path_1e-16_ohm_m2": 37.0, "lowest_plasma_frequency_eV": 2.06, "highest_plasma_frequency_eV": 4.22, "resistivity_times_mean_free_path_along_best_axis_1e-16_ohm_m2": 20.4, "resistivity_times_mean_free_path_along_worst_axis_1e-16_ohm_m2": 62.4}, "ground_state": {"method": "r²SCAN", "program": "dft", "energy_above_hull_meV_per_atom": 23, "magnetic_order": "none"}, "notes_on_the_results": {"notes": ["The plasma frequency is 4.22 eV at 11° from c, 2.10 along b and 2.06 at 11° from the normal to the bc plane, with a root mean square of 2.97. On their own k-mesh, these sums have 0.15 states per eV and atom at the Fermi level.", "The resistivity times λ is 20.4 × 10⁻¹⁶ Ω m² at 9° from c, 62.0 at 9° from the normal to the bc plane and 62.4 along b, with a harmonic mean of 37.0."]}, "run_times": {"this_property": ["r²SCAN single point with band energies, 13 runs (14 atoms, 192 k-points): from 10 s (bands at 102 k-points) to 68 s (bands at 1,481 k-points) on 16 vCPUs (AMD EPYC), summing to 8.4 min.", "BoltzTraP2, band interpolation and Boltzmann transport, 4 runs (14 atoms, 4 bands): from 4 s (102 irreducible k-points) to 19 s (2,018 irreducible k-points) on 4 vCPUs (AMD EPYC), summing to 33 s.", "BoltzTraP2, band interpolation and Boltzmann transport (14 atoms, 4 bands, 5,926 irreducible k-points): 70 s on 32 vCPUs (AMD EPYC).", "Together these used 2.9 vCPU-hours."]}}